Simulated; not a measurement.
{"formula": "LiSr2CeTe4", "space_group": "P2/m", "property": "electric field gradients and quadrupole couplings", "method": {"name": "r²SCAN+rVV10", "program": "dft", "known_error": "In our tests on 74 crystals, none a known magnet or with a U, 83 quadrupole couplings lay typically 10% from the measured ones, but small ones can be far off, and in four salts with nearly degenerate d orbitals Fe's Mössbauer splittings were mostly 1.6 to 3 times too large."}, "notes": ["The gradients are for atoms at rest. Vzz is the tensor's principal value of largest size. A coupling is the size of eQVzz/h, for the isotope's tabulated quadrupole moment Q (Stone, IAEA, INDC(NDS)-0833, 2021). A site's number counts its element's sites in the structure's order.", "Spin–orbit coupling is left out, which can move the gradients at and beside Ce and Te. In our tests it moved some heavy elements' by next to nothing, and Bi's in Bi₂Se₃ by over half.", "The gradients are those of the magnetic state, whose order, uneven filling of the orbitals or slight distortion can give a site a gradient or an asymmetry that the structure's symmetry forbids. Where it makes a site's atoms differ, the largest is given. An NQR line leaves out the hyperfine field of that order, which would split it.", "The remaining notes are on the crystal's structure and ground state.", "r²SCAN leaves the 4f electron of trivalent Ce at the Fermi level, which can make an insulator a metal. A partly filled 4f shell has several states in r²SCAN, and a calculation can end in one that is up to 0.1 eV per atom above the lowest.", "r²SCAN+rVV10 can choose the wrong magnetic order, or give one to a crystal that really has none."], "caution": "The crystal's structure or ground state is in some doubt; see the notes after the results.", "structure": {"cell": {"a": 7.889, "b": 4.619, "c": 7.934, "beta": 109.05}, "sites": [["Li", "1a", 0, 0, 0], ["Sr", "1f", 0, 0.5, 0.5], ["Sr", "1g", 0.5, 0, 0.5], ["Ce", "1e", 0.5, 0.5, 0], ["Te", "2m", 0.25, 0, 0.7648], ["Te", "2n", 0.2448, 0.5, 0.2349]], "relaxed_in": "r²SCAN+rVV10", "starting_structure": "a calculated one from the Alexandria database"}, "values": {"sites": {"Li": {"Vzz_1e21_V_per_m2": 0.019, "asymmetry": 0.37, "Vzz_axis": "towards a neighbouring Te", "isotope": "7Li", "quadrupole_coupling_size_MHz": 0.019, "highest_NQR_line_MHz": 0.01}, "Sr1": {"Vzz_1e21_V_per_m2": -1.83, "asymmetry": 0.16, "isotope": "87Sr", "quadrupole_coupling_size_MHz": 13.5, "highest_NQR_line_MHz": 2.25}, "Sr2": {"Vzz_1e21_V_per_m2": 1.21, "asymmetry": 0.39, "isotope": "87Sr", "quadrupole_coupling_size_MHz": 8.95, "highest_NQR_line_MHz": 1.47}, "Ce": {"Vzz_1e21_V_per_m2": null}, "Te1": {"Vzz_1e21_V_per_m2": -3.37, "asymmetry": 0.24}, "Te2": {"Vzz_1e21_V_per_m2": 0.58, "asymmetry": 0.64}}}, "ground_state": {"method": "r²SCAN+rVV10", "program": "dft", "energy_above_hull_meV_per_atom": 39, "magnetic_order": "antiferromagnetic", "kind_of_order_is_decided_in_this_method": false}, "notes_on_the_results": {"notes": ["In 10²¹ V/m², Vzz comes out as −5.32 (asymmetry 0.18) at Ce. That isn't given as a value, since the f shell may be partly filled, and this calculation can't be relied on for which of its orbitals are filled.", "The remaining notes are on the crystal's structure and ground state.", "The magnetic order is undecided, since the lowest states are too close to rank with confidence.", "Beside the open 4f shell of trivalent Ce, the gap in r²SCAN+rVV10 usually opens at the 4f levels, and one of this size was typically a third of HSE06's in our tests."]}, "run_times": {"this_property": ["r²SCAN+rVV10 single point with electric field gradients (16 atoms, 72 k-points, spin-polarised): 54 s on 16 vCPUs (Intel Xeon)."]}}